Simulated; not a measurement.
{"title": "On β-ZrF₄(100), SiCl₄ hands one Cl to one Zr atom, and leaves with one of the surface's halogen atoms", "sort": "barrier of a ligand exchange", "process": "A model of a step in thermal atomic layer etching. Materials and reagents are varied systematically, so this pair needn't be a known or workable etch.", "equation": "F* + SiCl₄ → Cl* + SiFCl₃", "notation": "A star marks what is bound to the surface. Each gas is the one written molecule, though some would condense or form dimers, as those of Al and Ga do strongly.", "surface": "β-ZrF₄(100). The reacting atom is one of the top Zr atoms, chosen for its low coordination. It starts with 6 F as neighbours, of which 1 F is terminal. Only paths that hand the ligand to that atom were searched.", "series": [{"series": "On fluorides and fluorinated surfaces, SiCl₄ hands one Cl to a metal atom, and leaves with one of the surface's halogen atoms", "what_changes": "the surface", "here": "β-ZrF₄(100)"}, {"series": "On surfaces of ZrF₄, SiCl₄ hands one Cl to a metal atom, and leaves with one of the surface's halogen atoms", "what_changes": "the face or the site", "here": "β-ZrF₄(100)"}, {"series": "On β-ZrF₄(100), a reagent hands one Cl to one Zr atom, and leaves with one of the surface's halogen atoms", "what_changes": "the reagent", "here": "SiCl₄"}, {"series": "On β-ZrF₄(100), MCl₄ hands one Cl to one Zr atom, and leaves with one of the surface's halogen atoms", "what_changes": "the central atom M", "here": "Si"}, {"series": "On β-ZrF₄(100), a compound of Si hands one Cl to one Zr atom, and leaves with one of the surface's halogen atoms", "what_changes": "the ligands that stay", "here": "SiCl₄"}, {"series": "On β-ZrF₄(100), SiCl₄ hands one Cl after another to one Zr atom", "what_changes": "the number that the atom has already", "here": 0}, {"series": "On β-ZrF₄(100), SiL₄ hands one L to one Zr atom, and leaves with one of the surface's halogen atoms", "what_changes": "the ligand L", "here": "Cl"}], "method": {"slab": "The slab was cut from the crystal, at r²SCAN+rVV10's lattice, as a stoichiometric and nonpolar one whose ending the learned potential PET-MAD chose. Both its sides were relaxed in r²SCAN+rVV10 before its lowest atoms were held. For this record DFT relaxed all but the 54 held atoms of the slab's 160 (Zr₃₂F₁₂₈), in a periodic cell of 12.59 by 12.59 Å at 75° (1.54 nm²) that is 30 Å high.", "dft": "Plane-wave PAW DFT, with a cutoff of 570 eV (around which the plane waves fade out), the Γ point alone, Gaussian smearing of 0.02 eV and a dipole correction. Each gas is one molecule in a box, at the same cutoff. Structures were converged on r²SCAN+rVV10's own forces, to 0.03 eV/Å unless a doubt says otherwise, by our optimiser, in which a learned potential only chooses the next point. Each energy is then a single point with a search for lower electronic states, magnetic ones included. The values in HSE06-D3(BJ), rev-vdW-DF2, RPBE and ωB97M-V are such single points on r²SCAN+rVV10's structures, and not those methods' own minima or saddles. RPBE has no dispersion term, so can put a state that dispersion binds, as it does a large adsorbed molecule, far too high.", "search": "Paths were searched with the potential PET-MAD (PET-MAD-S 1.6, learned from r²SCAN without spin), with D3(BJ) added. From 60 choices of reacting atoms it relaxed 223 poses with the bonds half made, tried to climb from 34 of them to saddles, and drove the bonds from 20 other starts, and found 31 paths, repeats included. The choices were of these sorts: Si goes to a terminal F of the same Zr atom; Si goes to a terminal F that isn't bonded to that Zr atom; Si goes to a bridging F of the same Zr atom; Si goes to a bridging F that isn't bonded to that Zr atom. 4 of the lowest paths were then tried in DFT. The record gives one that runs downhill from the gas if there is one, and otherwise the lowest, preferring those without side reactions. Each saddle has a negative curvature in DFT, and was followed down on both sides. A lower path, or another reaction altogether, may exist. Any barrier between the gas and the path's start wasn't searched for in DFT. Where a path's products lie above its saddle, it was ranked mostly by their energy in the potential. The potential also searched for deeper bound states, from about 30 starts in which the ligand had already passed. In r²SCAN+rVV10, none had a rise to the products over 0.1 eV above the path's largest.", "zero_point_terms": "They are harmonic, from the vibrations of 14 atoms at and around the reacting bonds, with all the others held.", "warnings": "The optimiser's points go through the program's interface for dynamics, which can warn of a trajectory's energy whenever the search jumps to an unrelated structure. A real change of electronic state at a given structure shows against its single point, and is then listed as a doubt."}, "known_errors": ["This sort missed our check against the temperatures at which chlorosilanes begin to exchange Cl for F on fluoride powders, which tests only an order. Over 14 cases, the path's highest point over the free reagent in r²SCAN+rVV10 put 16 of 22 like pairs (73%) in the measured order, where the mark was 75% and chance gives 50%. No other reagent or sort of surface was tested. Si(CH₃)₄, which doesn't react, lay above SiCl₄ on 5 of the 5 fluorides that have both values, where the mark was 5 of 6. No single step's measured barrier was found.", "A search with twice the effort and another seed led DFT to a highest saddle or a product over 0.1 eV lower in 8 of 28 repeated cases (by up to 1.19 eV), and to another sort of outcome in 3. On bare oxides alone, it found a lower one in 4 of 7. A finer k-mesh changed 14 cases' energies by 0.003 eV on average (0.4% of their mean size), and by at most 0.01.", "Molecules and crystals passed our check of the changes between like cases, against measured or tabulated enthalpies, which include the vibrations that these energies lack. r²SCAN+rVV10's mean errors, with their shares of the enthalpies' mean size, were 0.17 eV (5%) for 19 sublimations of halides, 0.10 eV (9%) for 13 gaseous dimers and adducts, 0.31 eV (33%) for 9 gas reactions that each exchange two to four F for Cl (half of it from InF₃ alone) and 0.33 eV (35%) for 4 reactions that form gaseous acetylacetonates. In the first two groups its values mostly lie above the enthalpies. On r²SCAN+rVV10's structures the four shares were 4, 8, 50 and 52% in HSE06-D3(BJ); 11, 10, 39 and 46% in rev-vdW-DF2; 43, 42, 41 and 53% in RPBE; 4, 5, 35 and 24% in ωB97M-V.", "Energies are electronic ones, extrapolated to no smearing, with no zero-point, thermal or entropy terms and no spin–orbit coupling. They hold for this slab and coverage, and the slab's size wasn't varied for this case."], "doubts": ["Some of these results are doubtful; see the notes after them."], "reacting_bonds": {"site_and_mechanism": "Si goes to a terminal F that isn't bonded to that Zr atom", "bonds_to_form": ["Cl164–Zr25", "Si161–F142"], "bonds_to_break": ["Si161–Cl164"]}, "outcome": "One saddle was found on the path.", "values": [{"quantity": "barrier", "definition": "The energy of the saddle less that of the adsorbed complex. The path itself starts 0.12 eV above the latter, and no barrier between those two was calculated.", "eV": {"r²SCAN+rVV10": 0.84, "HSE06-D3(BJ)": 0.88, "rev-vdW-DF2": 0.9, "RPBE": 1.17, "ωB97M-V": 0.86}, "agreement": "The slab's 4 methods with dispersion span 0.06 eV, or 7% of r²SCAN+rVV10's value.", "zero_point_term_to_add_eV": {"r²SCAN+rVV10": 0.0}}, {"quantity": "saddle's energy from the gas", "definition": "The energy of the saddle less that of the reactants apart. It's negative where the saddle lies below the gas's level.", "eV": {"r²SCAN+rVV10": 0.28, "HSE06-D3(BJ)": 0.33, "rev-vdW-DF2": 0.55, "RPBE": 1.84, "ωB97M-V": 0.29}, "agreement": "The slab's 4 methods with dispersion agree on the sign, and span 0.27 eV, or 96% of r²SCAN+rVV10's value. RPBE, without dispersion, has the same sign as r²SCAN+rVV10.", "zero_point_term_to_add_eV": {"r²SCAN+rVV10": 0.03}}, {"quantity": "reverse barrier", "definition": "The energy of the saddle less that of the path's end.", "eV": {"r²SCAN+rVV10": 1.0, "HSE06-D3(BJ)": 0.98, "rev-vdW-DF2": 0.95, "RPBE": 1.14, "ωB97M-V": 1.0}, "agreement": "The slab's 4 methods with dispersion span 0.05 eV, or 5% of r²SCAN+rVV10's value.", "zero_point_term_to_add_eV": {"r²SCAN+rVV10": -0.02}}, {"quantity": "largest rise", "definition": "Each method's own largest rise from one state to a later one, between the reactants and the products, among the states that it calculated. In r²SCAN+rVV10 it's from the adsorbed complex to the saddle.", "eV": {"r²SCAN+rVV10": 0.84, "HSE06-D3(BJ)": 0.88, "rev-vdW-DF2": 0.9, "RPBE": 1.84, "ωB97M-V": 0.86}, "agreement": "The slab's 4 methods with dispersion span 0.06 eV, or 7% of r²SCAN+rVV10's value.", "zero_point_term_to_add_eV": {"r²SCAN+rVV10": 0.0}}, {"quantity": "adsorption energy", "definition": "The energy of the adsorbed complex less that of the reactants apart. It's negative where the gas binds, before it reacts. Only places near the reacting sites were searched.", "eV": {"r²SCAN+rVV10": -0.56, "HSE06-D3(BJ)": -0.55, "rev-vdW-DF2": -0.35, "RPBE": 0.68, "ωB97M-V": -0.57}, "agreement": "The slab's 4 methods with dispersion agree on the sign, and span 0.22 eV, or 39% of r²SCAN+rVV10's value. RPBE, without dispersion, has the opposite sign to r²SCAN+rVV10.", "zero_point_term_to_add_eV": {"r²SCAN+rVV10": 0.03}}, {"quantity": "reaction energy", "definition": "The energy of the products apart less that of the reactants apart. It's negative where the step releases energy. The surface after was relaxed from this path's end, and may not be in its lowest form.", "eV": {"r²SCAN+rVV10": 0.04, "HSE06-D3(BJ)": 0.08, "rev-vdW-DF2": 0.14, "RPBE": 0.32, "ωB97M-V": 0.08}, "agreement": "The slab's 4 methods with dispersion agree on the sign, and span 0.10 eV. RPBE, without dispersion, has the same sign as r²SCAN+rVV10.", "zero_point_term_to_add_eV": {"r²SCAN+rVV10": 0.02}}, {"quantity": "reaction energy before anything leaves", "definition": "The energy of the path's end less that of the reactants apart.", "eV": {"r²SCAN+rVV10": -0.73, "HSE06-D3(BJ)": -0.64, "rev-vdW-DF2": -0.4, "RPBE": 0.71, "ωB97M-V": -0.71}, "agreement": "The slab's 4 methods with dispersion agree on the sign, and span 0.33 eV, or 45% of r²SCAN+rVV10's value. RPBE, without dispersion, has the opposite sign to r²SCAN+rVV10.", "zero_point_term_to_add_eV": {"r²SCAN+rVV10": 0.04}}, {"quantity": "desorption energy of what leaves", "definition": "The energy of the products apart less that of the path's end. It includes the surface's relaxation afterwards, and no barrier to it was searched for.", "eV": {"r²SCAN+rVV10": 0.76, "HSE06-D3(BJ)": 0.72, "rev-vdW-DF2": 0.54, "RPBE": -0.38, "ωB97M-V": 0.79}, "agreement": "The slab's 4 methods with dispersion agree on the sign, and span 0.25 eV, or 33% of r²SCAN+rVV10's value. RPBE, without dispersion, has the opposite sign to r²SCAN+rVV10.", "zero_point_term_to_add_eV": {"r²SCAN+rVV10": -0.03}}, {"quantity": "reaction energy once the surface has settled", "definition": "The same equation's energy, with the surface after in the lowest form that a separate search found for the ligand on that atom. It was relaxed by DFT, at a cutoff of 570 eV throughout, and no path to it was calculated. This record's doubts don't cover that form.", "eV": {"r²SCAN+rVV10": -0.29, "rev-vdW-DF2": -0.21, "RPBE": -0.08, "HSE06-D3(BJ)": -0.26, "ωB97M-V": -0.25}, "agreement": "The slab's 4 methods with dispersion agree on the sign, and span 0.08 eV, or 28% of r²SCAN+rVV10's value. RPBE, without dispersion, has the same sign as r²SCAN+rVV10."}], "rate_constants": {"about": "log₁₀ of rates in s⁻¹ over one saddle at one site, by harmonic transition-state theory. Each takes its method's energies, and r²SCAN+rVV10's quantum vibrations of the atoms that the zero-point terms cover, with those under 50 cm⁻¹ raised to that. The spread is that of the methods with dispersion. It isn't the whole error, since tunnelling, other paths, anharmonic motion and the other atoms' entropy are left out. None is given where a barrier is too low for the theory, or from a molecule that the method binds by under 3kT. They haven't been checked against measurements, and aren't rates of growth or etching.", "tables": [{"of": "From the gas over the saddle. It's for a free site and an ideal gas at 1 Torr, and holds while adsorbed molecules mostly desorb again. None is given where they would mostly fill the site.", "rates": [{"celsius": 150, "log10_per_second": {"r²SCAN+rVV10": -4.0, "HSE06-D3(BJ)": -4.7, "rev-vdW-DF2": -7.3, "RPBE": -22.7, "ωB97M-V": -4.1}, "spread_in_decades": 3.3}, {"celsius": 250, "log10_per_second": {"r²SCAN+rVV10": -3.2, "HSE06-D3(BJ)": -3.8, "rev-vdW-DF2": -5.9, "RPBE": -18.3, "ωB97M-V": -3.3}, "spread_in_decades": 2.7}, {"celsius": 350, "log10_per_second": {"r²SCAN+rVV10": -2.6, "HSE06-D3(BJ)": -3.1, "rev-vdW-DF2": -4.9, "RPBE": -15.3, "ωB97M-V": -2.7}, "spread_in_decades": 2.3}]}, {"of": "From the adsorbed complex over the saddle. The molecule can desorb instead, so this doesn't rank gases by how readily they react.", "rates": [{"celsius": 150, "log10_per_second": {"r²SCAN+rVV10": 1.6, "HSE06-D3(BJ)": 1.0, "rev-vdW-DF2": 0.8, "RPBE": null, "ωB97M-V": 1.3}, "spread_in_decades": 0.8}, {"celsius": 250, "log10_per_second": {"r²SCAN+rVV10": 3.5, "HSE06-D3(BJ)": 3.0, "rev-vdW-DF2": 2.9, "RPBE": null, "ωB97M-V": 3.3}, "spread_in_decades": 0.6}, {"celsius": 350, "log10_per_second": {"r²SCAN+rVV10": 4.7, "HSE06-D3(BJ)": 4.4, "rev-vdW-DF2": 4.3, "RPBE": null, "ωB97M-V": 4.6}, "spread_in_decades": 0.4}]}, {"of": "Backwards from the path's end over the saddle. The molecule can desorb instead, so this doesn't rank gases by how readily they react.", "rates": [{"celsius": 150, "log10_per_second": {"r²SCAN+rVV10": 0.0, "HSE06-D3(BJ)": 0.4, "rev-vdW-DF2": 0.7, "RPBE": null, "ωB97M-V": 0.1}, "spread_in_decades": 0.7}, {"celsius": 250, "log10_per_second": {"r²SCAN+rVV10": 2.3, "HSE06-D3(BJ)": 2.6, "rev-vdW-DF2": 2.8, "RPBE": null, "ωB97M-V": 2.4}, "spread_in_decades": 0.5}, {"celsius": 350, "log10_per_second": {"r²SCAN+rVV10": 3.8, "HSE06-D3(BJ)": 4.1, "rev-vdW-DF2": 4.3, "RPBE": null, "ωB97M-V": 3.9}, "spread_in_decades": 0.5}]}]}, "states": {"about": "All of these are r²SCAN+rVV10's, unless a key names another method. An atom's number is its place in the cell, and a bonded neighbour is any atom within about 1.3 times the sum of the covalent radii, which at a saddle can be a mere contact. Energies count from the surface before the step, with any arriving gas far away. An imaginary wavenumber is from DFT's curvature along a direction that the optimiser's model gave, so its size is a lower limit. A slab's gap and edges are those of the whole thin slab at its k-points, surface states and underside included, so they aren't the material's own. Where a molecule has no bound empty level, its LUMO is a state of its box. The dipole is the whole cell's, and is positive where its positive end is on top. A bond is called parted once it's over a fifth longer than at first, so its atoms can still be bonded neighbours.", "in_order": [{"state": "the surface before the step", "is": "a minimum", "bonded_neighbours_Å": {"Zr25": "F143 1.88, F133 2.02, F110 2.03, F119 2.04, F124 2.05, F116 2.12", "F142": "Zr21 1.91"}, "bader_charges_e": {"Zr25": 2.88, "F142": -0.69}, "gap_eV": {"r²SCAN+rVV10": 5.56, "HSE06-D3(BJ)": 7.06}, "band_edges_from_the_vacuum_eV": {"r²SCAN+rVV10": {"highest_filled": -10.82, "lowest_empty": -5.26}, "HSE06-D3(BJ)": {"highest_filled": -11.98, "lowest_empty": -4.92}}, "dipole_e_Å": 0.01}, {"state": "the arriving gas", "is": "a molecule of SiCl₄", "lengths_Å": {"Si161–Cl164": 2.02}, "bonded_neighbours_Å": {"Si161": "Cl165 2.02, Cl162 2.02, Cl163 2.02, Cl164 2.02", "Cl164": "Si161 2.02"}, "bader_charges_e": {"Si161": 3.03, "Cl164": -0.76}, "homo_lumo_gap_eV": {"r²SCAN+rVV10": 7.08, "HSE06-D3(BJ)": 7.89}}, {"state": "the adsorbed complex", "is": "a minimum off the path, the lowest that was found with the gas whole, which may lie at another site", "energy_eV": -0.56, "lengths_Å": {"Si161–Cl164": 2.0, "Cl163–Zr25": 2.97, "Cl163–Zr32": 3.75}, "bonded_neighbours_Å": {"Zr25": "F143 1.88, F119 2.04, F133 2.05, F110 2.06, F124 2.08, F116 2.08, Cl163 2.97", "Zr32": "F150 1.88, F111 2.07, F138 2.08, F135 2.08, F115 2.10, F140 2.14, F137 2.20", "Si161": "Cl162 2.00, Cl165 2.00, Cl164 2.00, Cl163 2.09", "Cl163": "Si161 2.09, Zr25 2.97", "Cl164": "Si161 2.00"}, "bader_charges_e": {"Zr25": 2.88, "Zr32": 2.9, "Si161": 3.03, "Cl163": -0.75, "Cl164": -0.73, "sum over the atoms from the gas": 0.08}, "gap_eV": {"r²SCAN+rVV10": 4.01, "HSE06-D3(BJ)": 5.02}, "dipole_e_Å": 0.4, "other_bonds_since_the_reactants": "Zr25–Cl163 formed"}, {"state": "the path's start", "is": "a minimum", "energy_eV": -0.45, "lengths_Å": {"Cl164–Zr25": 2.86, "Si161–F142": 3.57, "Si161–Cl164": 2.1}}, {"state": "the saddle", "is": "a saddle", "energy_eV": 0.28, "lengths_Å": {"Cl164–Zr25": 2.65, "Si161–F142": 1.83, "Si161–Cl164": 2.37}, "angles_deg": {"Si161–Cl164–Zr25": 117, "Cl164–Si161–F142": 77}, "imaginary_wavenumber_per_cm": 60, "bonded_neighbours_Å": {"Zr25": "F143 1.88, F119 2.06, F116 2.07, F133 2.08, F110 2.11, F124 2.16, Cl164 2.65", "F142": "Si161 1.83, Zr21 2.11", "Si161": "F142 1.83, Cl165 2.02, Cl163 2.05, Cl162 2.06, Cl164 2.37", "Cl164": "Si161 2.37, Zr25 2.65"}, "bader_charges_e": {"Zr25": 2.85, "F142": -0.84, "Si161": 3.02, "Cl164": -0.68}, "gap_eV": {"r²SCAN+rVV10": 2.87, "HSE06-D3(BJ)": 3.9}, "dipole_e_Å": -0.05}, {"state": "the path's end", "is": "a minimum", "energy_eV": -0.73, "lengths_Å": {"Cl164–Zr25": 2.36, "Si161–F142": 1.64, "Si161–Cl164": 3.76}, "bonded_neighbours_Å": {"Zr25": "F143 1.91, F133 2.11, F116 2.13, F119 2.16, F124 2.17, F110 2.19, Cl164 2.36", "F142": "Si161 1.64, Zr21 2.39", "Si161": "F142 1.64, Cl162 1.99, Cl163 2.00, Cl165 2.00", "Cl164": "Zr25 2.36"}, "bader_charges_e": {"Zr25": 2.8, "F142": -0.87, "Si161": 3.13, "Cl164": -0.61}, "gap_eV": {"r²SCAN+rVV10": 3.62, "HSE06-D3(BJ)": 4.64}, "dipole_e_Å": 0.42, "other_bonds_since_the_reactants": "Zr21–F142 parted"}, {"state": "the surface after the step", "is": "a minimum", "lengths_Å": {"Cl164–Zr25": 2.34}, "bonded_neighbours_Å": {"Zr25": "F143 1.91, F133 2.09, F124 2.14, F119 2.17, F116 2.17, F110 2.32, Cl164 2.34", "Cl164": "Zr25 2.34"}, "bader_charges_e": {"Zr25": 2.79, "Cl164": -0.58}, "gap_eV": {"r²SCAN+rVV10": 3.59, "HSE06-D3(BJ)": 4.62}, "band_edges_from_the_vacuum_eV": {"r²SCAN+rVV10": {"highest_filled": -8.87, "lowest_empty": -5.27}, "HSE06-D3(BJ)": {"highest_filled": -9.54, "lowest_empty": -4.93}}, "dipole_e_Å": 0.0}, {"state": "the leaving gas", "is": "a molecule of SiCl₃F", "lengths_Å": {"Si161–F142": 1.57}, "bonded_neighbours_Å": {"F142": "Si161 1.57", "Si161": "F142 1.57, Cl162 2.01, Cl165 2.01, Cl163 2.01"}, "bader_charges_e": {"F142": -0.86, "Si161": 3.14}, "homo_lumo_gap_eV": {"r²SCAN+rVV10": 7.46, "HSE06-D3(BJ)": 8.19}}]}, "structures": {"about": "Positions in Å of the reacting groups and the atoms that hold them, with the vacuum along +z. The minima and saddles are r²SCAN+rVV10's. The slab is periodic in its plane, so two bonded atoms may be printed a cell apart.", "the path's start": "Zr21 18.61 9.58 17.94; Zr25 15.18 11.84 17.95; F110 17.04 11.02 18.20; F116 16.07 12.88 16.40; F119 13.23 11.63 17.39; F124 15.22 10.40 16.41; F133 14.45 13.76 18.16; F142 17.27 8.37 18.58; F143 15.27 12.03 19.83; Si161 14.82 9.07 21.08; Cl162 13.45 10.15 22.06; Cl163 14.60 7.10 21.40; Cl164 14.43 9.31 19.03; Cl165 16.68 9.68 21.49", "the saddle": "Zr21 18.67 9.71 17.92; Zr25 15.18 11.87 17.95; F110 17.14 11.12 18.09; F116 16.08 12.91 16.40; F119 13.24 11.52 17.37; F124 15.30 10.45 16.32; F133 14.21 13.72 17.98; F142 17.20 8.80 19.13; F143 15.59 12.45 19.68; Si161 16.28 8.80 20.72; Cl162 14.68 8.47 21.98; Cl163 17.30 7.07 21.12; Cl164 14.66 9.58 19.17; Cl165 17.21 10.45 21.42", "the path's end": "Zr21 18.66 9.65 17.93; Zr25 15.24 11.98 17.92; F110 17.04 10.79 18.27; F116 15.89 12.81 16.07; F119 13.28 11.63 17.08; F124 15.35 10.35 16.49; F133 14.08 13.73 18.14; F142 17.13 8.44 19.30; F143 16.51 13.23 18.63; Si161 16.73 8.15 20.87; Cl162 14.83 7.56 20.85; Cl163 17.97 6.71 21.49; Cl164 14.38 10.89 19.83; Cl165 17.06 9.85 21.85"}, "notes_on_the_results": {"doubts": ["This path leaves the surface 0.33 eV above its lowest form, so its reaction energy, and any rise to its products, overstate what the exchange has to cost."]}, "run_times": ["search for a molecule's low forms with the learned potential OrbMol-v2, 2 runs (5 atoms): 13 to 18 s each on 8 vCPUs (AMD EPYC).", "search for the step's paths with the learned potential PET-MAD and D3(BJ) (165 atoms): 6,195 s on 16 vCPUs (AMD EPYC).", "r²SCAN+rVV10 relaxation, with the learned potential PET-MAD choosing the steps, 11 runs (160 to 165 atoms): 44 to 399 s each on 16 vCPUs (AMD EPYC, Intel Xeon).", "r²SCAN+rVV10 single point, with a search for lower electronic states, 14 runs (160 to 165 atoms): 111 to 197 s each on 16 vCPUs (AMD EPYC).", "r²SCAN+rVV10 relaxation of a molecule in the DFT code, with the learned potential PET-MAD choosing the steps, 3 runs (5 atoms): 16 to 28 s each on 8 vCPUs (AMD EPYC).", "r²SCAN+rVV10 single point of a molecule in the DFT code, with a search for lower electronic states, 5 runs (5 atoms): 22 to 35 s each on 8 vCPUs (AMD EPYC).", "r²SCAN+rVV10 search for saddles and their ends in the DFT code, with the learned potential PET-MAD choosing the steps (165 atoms): 938 s on 16 vCPUs (AMD EPYC).", "rev-vdW-DF2 single point of a molecule in the DFT code, with a search for lower electronic states, 4 runs (5 atoms): 15 to 26 s each on 8 vCPUs (AMD EPYC).", "RPBE single point of a molecule in the DFT code, with a search for lower electronic states, 4 runs (5 atoms): 8 to 12 s each on 8 vCPUs (AMD EPYC).", "HSE06-D3(BJ) single point of a molecule in the DFT code, with a search for lower electronic states, 4 runs (5 atoms): 16 to 29 s each on 8 vCPUs (AMD EPYC).", "ωB97M-V single point of a molecule in the DFT code, with a search for lower electronic states, 4 runs (5 atoms): 55 to 99 s each on 8 vCPUs (AMD EPYC).", "rev-vdW-DF2 single point, with a search for lower electronic states, 3 runs (160 atoms): 52 to 59 s each on 16 vCPUs (AMD EPYC).", "RPBE single point, with a search for lower electronic states, 3 runs (160 atoms): 42 to 49 s each on 16 vCPUs (AMD EPYC).", "HSE06-D3(BJ) single point, with a search for lower electronic states, 3 runs (160 atoms): 20 to 23 s each on one H200.", "ωB97M-V single point, with a search for lower electronic states, 3 runs (160 atoms): 55 to 68 s each on one H200.", "rev-vdW-DF2 single points on 4 structures in the DFT code, with a search for lower electronic states (165 atoms): 246 s on 16 vCPUs (AMD EPYC).", "RPBE single points on 4 structures in the DFT code, with a search for lower electronic states (165 atoms): 178 s on 16 vCPUs (AMD EPYC).", "HSE06-D3(BJ) single points on 4 structures in the DFT code, with a search for lower electronic states (165 atoms): 99 s on one H200.", "ωB97M-V single points on 4 structures in the DFT code, with a search for lower electronic states (165 atoms): 255 s on one H100.", "r²SCAN+rVV10 force constants by finite differences in the DFT code, 5 runs (160 to 165 atoms): 541 to 1,153 s each on 16 vCPUs (AMD EPYC).", "r²SCAN+rVV10 force constants by finite differences in the DFT code, 2 runs (5 atoms): 74 to 100 s each on 8 vCPUs (AMD EPYC).", "search for bound states with the learned potential PET-MAD and D3(BJ) (165 atoms): 473 s on 16 vCPUs (Intel Xeon).", "search for low forms with the learned potential PET-MAD and D3(BJ) (160 atoms): 1,865 s on 16 vCPUs (Intel Xeon).", "r²SCAN+rVV10 relaxation of a molecule in the DFT code, with the learned potential OrbMol-v2 choosing the steps, 2 runs (5 atoms): 16 to 17 s each on 16 vCPUs (AMD EPYC)."]}